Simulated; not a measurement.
{"molecule": "MoO2ClBr", "what": "The cross section and rate for the ionisation of bromochlorodioxomolybdenum by electrons, with its polarisability, in the gas", "formula": "BrClMoO2", "about": "Each species is calculated as one molecule in vacuum, in its lowest form found. Molecules are chosen to fill series, and some have never been made.", "series": ["The ions of MoO2ClX, in the gas", "The ions of MoOₙClBr, in the gas"], "method": {"structure": "The lowest form found of the neutral, a singlet, from starts that the learned potential OrbMol-v2 proposed. It was relaxed in ωB97X-D3(BJ), in PySCF.", "cross_section": "The binary-encounter-Bethe (BEB) model of Kim and Rudd (Phys. Rev. A 50, 3954), a formula with no fitted constant, on the binding and kinetic energies of Hartree–Fock orbitals from PySCF 2.15.1. Those are in def2-TZVP. The level with the largest share (94%) of the orbital that ωB97X-D3(BJ)'s ion lacks is moved to ωB97M-V's vertical ionisation energy, as is any that lies above that, and the others keep Hartree–Fock's energies, which are often too deep. The rates depend strongly on those levels, so they're rougher than the peak. It's the total over all the ions that a collision gives, but leaves out excitation followed by autoionisation. Orbitals of like energies are listed together. Atoms beyond Ne have that basis uncontracted, and SBKJC core potentials, after Huo and Kim (Chem. Phys. Lett. 319, 576). Ionisation from those cores is left out.", "on_G₀W₀'s_levels": "The same sum, on ωB97X-D3(BJ)'s orbitals in that basis, with their binding energies from PySCF's G₀W₀ (density-fitted, by analytic continuation), and with no level moved. Each estimates a band of the photoelectron spectrum, without spin–orbit coupling, though beyond about 20 eV a real band often breaks up into satellites. Levels that DFT puts deeper than 40 eV only keep DFT's energies, and are marked so. A level's make-up is Löwdin's, in the free atoms' orbitals.", "dipole_and_polarisability": "ωB97M-V without its VV10 term, in PySCF, with all electrons in x2c-TZVPPall and diffuse functions. The polarisability is the electronic part alone, from the dipole in small static fields."}, "checks_against_measurements": ["On 1 measured peak cross section of a transition metal's compound, BEB on Hartree–Fock's levels is off by 0.30 Å² (2.0%), but that is too few to judge. BEB on G₀W₀'s levels is off by 9.7%.", "The rates, and the cross sections away from the peak, aren't checked.", "On 23 measured first photoelectron bands of transition metals' compounds (mostly closed shells), G₀W₀ is off by a mean of 0.25 eV (2.6%) and at most 0.7 eV, which passes the limit of 5% that was set beforehand. Their deeper levels aren't checked.", "On 16 measured polarisabilities (of hydrides, halides, three metallocenes and OsO4), ωB97M-V is off by a mean of 0.31 Å³ (3.6%), which passes the limit of 6% that was set beforehand, as do its trends. It had no case like this one, so this counts as unchecked."], "vertical_ionisation_energy_eV": {"ωB97M-V": 11.45, "PBE0-D3(BJ)": 11.36, "r²SCAN-D4": 11.18, "B2GP-PLYP-D3(BJ)": 11.39, "CCSD(T)": 11.42}, "Hartree–Fock_orbitals_[binding_eV,kinetic_eV,electrons]": [[12.4, 22.3, 4, "moved to the ionisation energy"], [13.7, 32.3, 4], [13.9, 28.6, 2], [14.4, 60.7, 2], [15.0, 33.1, 2], [16.2, 54.6, 2], [16.5, 42.2, 2], [16.7, 48.7, 2], [17.8, 63.0, 2], [18.1, 54.7, 2], [28.9, 14.5, 2], [30.4, 16.1, 2], [35.1, 83.4, 4], [56.3, 50.5, 4], [57.1, 49.7, 2], [87.8, 33.1, 2], [561.8, 794.7, 4]], "BEB_cross_section_Å²": {"12 eV": 0.126, "15 eV": 1.08, "20 eV": 3.76, "30 eV": 7.75, "50 eV": 11.2, "70 eV": 12.1, "100 eV": 12.1, "200 eV": 9.88, "500 eV": 5.95, "1000 eV": 3.65}, "its_peak": {"eV": 81, "Å²": 12.2}, "BEB_rate_coefficient_for_Maxwellian_electrons_m³_per_s": {"kT = 2 eV": {"value": 1.5e-16, "with_the_methods'_highest_and_lowest_ionisation_energies": [1.5e-16, 1.7e-16]}, "kT = 3 eV": {"value": 1.6e-15, "with_the_methods'_highest_and_lowest_ionisation_energies": [1.6e-15, 1.8e-15]}, "kT = 5 eV": {"value": 1.3e-14, "with_the_methods'_highest_and_lowest_ionisation_energies": [1.3e-14, 1.3e-14]}, "kT = 10 eV": {"value": 7.6e-14, "with_the_methods'_highest_and_lowest_ionisation_energies": [7.6e-14, 7.8e-14]}}, "on_G₀W₀'s_levels": {"G₀W₀_levels_[binding_eV,kinetic_eV,electrons,make-up]": [[11.6, 24.3, 4, "82% Br 4p"], [12.3, 45.8, 2, "50% Cl 3p, 49% O 2p"], [12.6, 37.2, 2, "57% Cl 3p, 31% O 2p"], [12.6, 48.8, 2, "58% O 2p, 35% Cl 3p"], [12.8, 32.3, 2, "50% Br 4p, 27% O 2p"], [13.7, 35.4, 2, "42% Cl 3p, 28% O 2p"], [14.4, 49.1, 2, "36% O 2p, 33% Mo 4d"], [14.9, 43.8, 2, "35% Mo 4d, 33% O 2p"], [15.0, 50.4, 2, "51% O 2p, 40% Mo 4d"], [15.4, 62.2, 2, "57% O 2p, 28% Mo 4d"], [15.7, 53.8, 2, "56% O 2p, 36% Mo 4d"], [24.8, 14.8, 2, "91% Br 4s"], [25.5, 16.3, 2, "89% Cl 3s"], [29.1, 84.8, 4, "81% O 2s"], [49.8, 50.0, 6, "95% Mo 4p", "DFT's"], [76.7, 33.2, 2, "96% Mo 4s", "DFT's"], [524.9, 793.8, 4, "100% O 1s", "DFT's"]], "BEB_cross_section_Å²": {"12 eV": 0.082, "15 eV": 1.49, "20 eV": 4.8, "30 eV": 9.23, "50 eV": 13.0, "70 eV": 14.0, "100 eV": 13.8, "200 eV": 11.2, "500 eV": 6.71, "1000 eV": 4.1}, "its_peak": {"eV": 79, "Å²": 14.0}, "BEB_rate_coefficient_for_Maxwellian_electrons_m³_per_s": {"kT = 2 eV": 2e-16, "kT = 3 eV": 2.1e-15, "kT = 5 eV": 1.6e-14, "kT = 10 eV": 9.1e-14}, "agreement": "Its first level, at 11.60 eV, is within 1% of ωB97M-V's vertical ionisation energy without its spin–orbit shift. Its peak is 15% above that on Hartree–Fock's levels, and its rate at kT = 3 eV is 28% above theirs."}, "in_ωB97M-V": {"dipole_moment_D": 1.17, "mean_polarisability_Å³": 11.8}, "atoms_in_ωB97X-D3(BJ)_Å": "Mo 0.000 0.000 0.000; O 0.578 -1.552 0.007; O 0.049 0.521 -1.571; Cl 1.304 1.304 1.275; Br -2.258 0.010 0.769", "run_times": ["ωB97X-D3(BJ) relaxations of a neutral species, with its vibrations, and its single points in four functionals and with spin–orbit coupling, and its ions at that structure, its Hartree–Fock orbitals and its dipole in small fields, in PySCF (5 atoms): 672 s on 8 vCPUs (AMD EPYC).", "ωB97X-D3(BJ) single points of a neutral and its cation, with the neutral's Hartree–Fock orbitals and G0W0 levels, in PySCF (5 atoms): 80 s on 4 vCPUs (AMD EPYC)."]}